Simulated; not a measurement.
{"formula": "Ta2W2O11", "space_group": "C2", "property": "band gap under pressure", "method": {"name": "r²SCAN, from cells of slightly less and more volume with the shape and atoms relaxed, at 0 K", "program": "dft", "known_error": "In our tests of r²SCAN on nine mostly stiff crystals without moments, the gap's dE/d ln V was on average 1.0 eV from the measured one and its dE/dP 7 meV per GPa, though a soft crystal's error per GPa can be many times that."}, "notes": ["The slopes leave out spin–orbit coupling, which can change them.", "The remaining notes are on the crystal's structure and ground state.", "The gap in r²SCAN is typically 20 to 30% too narrow, by our tests.", "With spin–orbit coupling a gap in r²SCAN is usually too narrow, so it needn't be nearer the real one than the gap without."], "caution": "Some of these results are doubtful; see the notes after them.", "structure": {"cell": {"a": 12.588, "b": 7.232, "c": 13.861, "beta": 114.86}, "sites": [["Ta", "4c", 0.2332, 0, 0.2717], ["Ta", "4c", 0.2492, 0.3315, 0.9613], ["W", "2a", 0, 0.1079, 0], ["W", "2b", 0, 0.5818, 0.5], ["W", "4c", 0.2296, 0.2729, 0.4878], ["O", "4c", 0.0904, 0.3635, 0.4727], ["O", "4c", 0.095, 0.2693, 0.9717], ["O", "4c", 0.0976, 0.7361, 0.4765], ["O", "4c", 0.0937, 0.9031, 0.98], ["O", "4c", 0.1058, 0.0885, 0.1491], ["O", "4c", 0.1054, 0.5605, 0.646], ["O", "4c", 0.1995, 0.8343, 0.3528], ["O", "4c", 0.2021, 0.2155, 0.3522], ["O", "4c", 0.2136, 0.5807, 0.9925], ["O", "4c", 0.2201, 0.3408, 0.8185], ["O", "4c", 0.222, 0.0346, 0.5246]], "relaxed_in": "r²SCAN", "starting_structure": "a calculated one from the Alexandria database"}, "values": {"gap_slope_with_pressure_meV_per_GPa": null, "gap_slope_with_log_volume_eV": null, "least_direct_gap_slope_with_log_volume_eV": null, "hydrostatic_bulk_modulus_GPa": 77.6}, "ground_state": {"method": "r²SCAN", "program": "dft", "energy_above_hull_meV_per_atom": 111, "band_gap_eV": 2.54, "band_gap_with_spin_orbit_eV": 2.42, "magnetic_order": "none"}, "notes_on_the_results": {"notes": ["With 2% less and more volume (steps of 0.02 in ln V), and the shape and atoms relaxed, the pressure changes by +1.54 and −1.56 GPa, which is a bulk modulus of 77.6 GPa. Each 1% of volume changes a by 0.30%, b by 0.32% and c by 0.35%, and the angles too.", "The r²SCAN gap changes by +52 meV when squeezed and by −36 meV when stretched. Those make no single slope. The squeezed side alone gives a dE/d ln V of −2.60 eV and the stretched side −1.82, and neither counts as a result.", "The least direct gap changes by +80 meV when squeezed and by −53 meV when stretched. Those make no single slope. The squeezed side alone gives a dE/d ln V of −3.99 eV and the stretched side −2.67, and neither counts as a result.", "Its elastic constants didn't settle whether the structure is mechanically stable, and these results are for it with its symmetry kept.", "The remaining notes are on the crystal's structure and ground state.", "Another structure of this formula, one from OQMD in space group R-3m, lies 77 meV per atom below the crystal."]}, "run_times": {"this_property": ["r²SCAN relaxation in a fixed cell, 9 runs (30 atoms, 75 k-points): from 42 s (4 steps) to 2.4 min (6 steps) on 16 vCPUs, summing to 12 min.", "r²SCAN single point with band energies, 3 runs (30 atoms, bands at 17 k-points): from 14 s (15 k-points) to 19 s (25 k-points) on 16 vCPUs, summing to 49 s.", "Together these used 3.4 vCPU-hours."]}}